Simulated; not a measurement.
{"formula": "PbTe0.886Se0.114", "space_group": "Fm-3m", "property": "random alloy", "of": {"alloy": "PbTe1-xSex", "x": 0.114}, "method": {"name": "r²SCAN+rVV10 on a special quasirandom cell of 70 atoms, at 0 K and without the entropy of mixing; the gap is HSE06's without spin–orbit coupling, self-consistent on one k-point, plus what a dense mesh adds in the end members, and with degenerate band edges averaged", "program": "The DFT code, and icet 4.0 for the arrangement", "known_error": "In our tests on 56 compounds of Tl, Pb or Bi, HSE06 without spin–orbit coupling missed the measured gap by 0.5 eV on average, and was usually too wide."}, "notes": ["The cell holds only 4 Se atoms, so it is a rough stand-in for a random alloy, above all for the bowing.", "The distances are means over each shared site's 6 nearest atoms.", "The formation energy is relative to fcc Pb, trigonal Te and trigonal Se.", "Our list of phases has no other structure of this formula, so none was compared."], "values": {"band_gap_eV": 1.07, "band_gap_with_spin_orbit_eV": null, "gap_type": "direct", "valence_top_at": "L", "conduction_bottom_at": "L", "bowing_at_this_x_eV": 0.29, "end_members_gaps_in_this_structure_eV": {"PbTe": 1.15, "PbSe": 0.72}, "mixing_energy_meV_per_atom": 5.8, "interaction_parameter_eV_per_shared_site": 0.115, "formation_energy_eV_per_atom": -0.504, "density_g_per_cm3": 8.14, "volume_Å3_per_atom": 33.58, "volume_above_vegards_law_percent": 0.1, "mean_nearest_neighbour_distances_Å": {"Pb–Te": 3.24, "Pb–Se": 3.13}}, "structure": {"cell": {"a": 6.453}, "sites": [["Pb", "4a", 0, 0, 0], [{"Te": 0.886, "Se": 0.114}, "4b", 0.5, 0.5, 0.5]], "relaxed_in": "r²SCAN+rVV10", "starting_structure": "one between the relaxed PbTe and PbSe, both begun in the structure of PbTe, which is a measured one from the Crystallography Open Database"}, "ground_state": {"method": "r²SCAN+rVV10", "program": "dft", "energy_above_hull_meV_per_atom": 6}, "notes_on_the_results": {"notes": ["The gap with spin–orbit coupling has no value, since the coupling may have inverted r²SCAN+rVV10's bands, whose gap is 0.93 eV without it. Taken as it stands, the coupling's change of −0.84 eV would give 0.23 eV.", "The structure is the supercell's average, in PbTe's symmetry, and the atoms lie up to 0.17 Å from its sites. A learned potential took the relaxation's first steps, and DFT finished it."]}, "run_times": {"this_property": ["r²SCAN+rVV10 single point, 7 runs (2 atoms): from 2 s (9×9×9 k-mesh) to 8 s (8×8×8 k-mesh) on 4 vCPUs, summing to 35 s.", "r²SCAN+rVV10 relaxation, 2 runs (2 atoms): 10 s (5×5×5 k-mesh, 5 steps) and 12 s (7×7×7 k-mesh, 4 steps) on 4 vCPUs (Intel Xeon).", "r²SCAN+rVV10 relaxation (70 atoms, 2×2×2 k-mesh, 5 steps): 9.4 min on 16 vCPUs (AMD EPYC).", "r²SCAN+rVV10 single point with band energies, 6 runs (2 atoms): from 2 s (5×5×5 k-mesh, bands at 47 k-points) to 8 s (5×5×5 k-mesh, bands at 13 k-points) on 4 vCPUs, summing to 23 s.", "r²SCAN+rVV10 single point with band energies (70 atoms, 1 k-point, bands at 4 k-points): 2.7 min on 16 vCPUs (AMD EPYC).", "r²SCAN+rVV10+SOC single point with band energies, 4 runs (2 atoms): from 11 s (35 k-points, bands at 2 k-points) to 38 s (5×5×5 k-mesh, with a search for the band edges) on 4 vCPUs (Intel Xeon), summing to 76 s.", "r²SCAN+rVV10+SOC single point with band energies (70 atoms, 1 k-point, bands at 1 k-point): 55 min on 16 vCPUs (Intel Xeon).", "The learned potential PET-MAD, first guess at the structure, which DFT may not use (2 atoms): 8 s on 4 vCPUs (Intel Xeon).", "The learned potential PET-MAD, relaxations of the shaken end members, with the choice of their supercell (70 atoms): 19 s on 4 vCPUs (Intel Xeon).", "HSE06 single point with band energies, 4 runs (2 atoms, bands at 2 k-points): from 6 s (6×6×6 k-mesh) to 11 s (35 k-points) on 16 vCPUs (AMD EPYC), summing to 35 s.", "icet and the learned potential PET-MAD, search for a special quasirandom structure, and its relaxation to start DFT from (70 atoms): 22 s on 4 vCPUs (Intel Xeon).", "HSE06 single point with unfolded bands (70 atoms, 1 k-point, bands at 1 k-point): 15 min on 32 vCPUs (Intel Xeon).", "Together these used 26 vCPU-hours.", "Of these, the runs added for a random alloy's supercell used 26 vCPU-hours.", "Its runs, timed or not, include those on its pure end members."]}}